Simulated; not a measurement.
{"formula": "La10OSe14", "space_group": "I4_1/acd", "property": "relaxed structure and ground state", "method": {"name": "rev-vdW-DF2", "program": "VASP 6.6.1", "in_general": "The crystal is relaxed with density functional theory in VASP, a plane-wave PAW code, using rev-vdW-DF2, a nonlocal van der Waals functional, with spin. DFT starts from a learned potential's guess (PET-MAD or PET-OMat) where that lies near the starting structure, and from the starting structure too where the guess goes far. A few collinear magnetic orders are tried wherever a moment survives, and the relaxation keeps the starting symmetry unless such an order lowers it. All this is at 0 K, for perfectly ordered crystals, without zero-point energy, spin–orbit coupling or a Hubbard U. VASP gives the energies, forces and stresses, and our own optimiser moves the atoms and the cell, with the stress corrected for the finite cutoff."}, "structure": {"origin_choice": 2, "cell": {"a": 15.892, "c": 21.009}, "sites": [["La", "16f", 0.1331, 0.3831, 0.125], ["La", "32g", 0.0042, 0.3792, 0.3098], ["La", "32g", 0.1305, 0.0268, 0.0474], ["O", "8a", 0, 0.25, 0.375], ["Se", "16e", 0.3564, 0, 0.25], ["Se", "32g", 0.0215, 0.119, 0.5011], ["Se", "32g", 0.0392, 0.0713, 0.1719], ["Se", "32g", 0.158, 0.0699, 0.9076]], "relaxed_in": "rev-vdW-DF2", "starting_structure": "a measured one from the Crystallography Open Database", "before_relaxation": {"space_group": "I4_1/acd", "origin_choice": 2, "cell": {"a": 15.92, "c": 21.065}, "sites": [["La", "16f", 0.1333, 0.3833, 0.125], ["La", "32g", 0.0043, 0.3796, 0.3096], ["La", "32g", 0.13, 0.0269, 0.0472], ["O", "8a", 0, 0.25, 0.375], ["Se", "16e", 0.3552, 0, 0.25], ["Se", "32g", 0.0219, 0.1187, 0.5012], ["Se", "32g", 0.0391, 0.071, 0.1717], ["Se", "32g", 0.1578, 0.0705, 0.9073]]}}, "values": {"volume_Å3_per_atom": 26.53, "density_g_per_cm3": 6.29, "formation_energy_eV_per_atom": -2.207, "band_gap_eV": 1.5, "least_direct_gap_eV": 1.53, "magnetic_order": "none"}, "measured": ["The calculation began from the structure of COD 1508488 (Weber et al., Crystals, 2012, doi:10.3390/cryst2031136)."], "notes_on_the_results": {"notes": ["Relaxed La₁₀OSe₁₄: space group I4_1/acd, 100 atoms in the primitive cell, 26.53 Å³ per atom, 6.29 g/cm³", "Neighbours: La1 has 8 Se at 3.00 to 3.22 Å. La2 has 1 O at 2.47 Å and 7 Se at 2.94 to 3.46 Å [1 more Se at 4.04 Å]. La3 has 8 Se (7 at 2.99 to 3.09 and 1 at 3.56 Å) and 1 La at 3.87 Å [distorted LaSe₈ triangular dodecahedron]. O has 4 La at 2.47 Å. Se1 has 6 La (2 at 3.01, 2 at 3.19 and 2 at 3.22 Å). Se2 has 5 La at 2.94 to 3.46 Å. Se3 has 5 La at 3.00 to 3.15 Å. Se4 has 6 La at 3.04 to 3.56 Å.", "Formation energy: −2.207 eV per atom, from double hcp La (space group P6_3/mmc), O₂ molecules and trigonal Se (space group P3_121).", "Magnetism: no moments survive from a start with parallel spins.", "Band gap (rev-vdW-DF2): 1.50 eV, indirect, from Γ to a point near k = (0, 0, 0.33). At their nearest, the two edges' k-points lie 0.10 Å⁻¹ apart. The least direct gap is 1.53 eV, at Γ. Here k is in the reciprocal axes of the conventional cell."]}, "run_times": {"this_calculation": ["The learned potential PET-MAD, first guess at the structure, which DFT may not use (100 atoms): 20 s on 4 vCPUs (AMD EPYC).", "VASP, rev-vdW-DF2 single point, 2 runs (100 atoms): 2.6 h (2×2×2 k-mesh) and 2.8 h (4 k-points, spin-polarised, light settings) on 32 vCPUs.", "The learned potential PET-OMat, finite-difference Hessian to precondition DFT's relaxation (100 atoms): 21 s on 4 vCPUs (AMD EPYC).", "VASP, rev-vdW-DF2 relaxation (100 atoms, 4 k-points, 3 steps): 9.2 h on 32 vCPUs (AMD EPYC).", "VASP, rev-vdW-DF2 single point with band energies, unfinished (100 atoms, 4 k-points): 10 h on 32 vCPUs (AMD EPYC).", "VASP, rev-vdW-DF2 single point with band energies (100 atoms, 2×2×2 k-mesh, bands at 34 k-points): 9.8 h on 32 vCPUs (AMD EPYC).", "Together these used 1103 vCPU-hours."]}}